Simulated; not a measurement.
{"formula": "LaCuAu3", "space_group": "Cmcm", "property": "electric field gradients and quadrupole couplings", "method": {"name": "r²SCAN", "program": "dft", "known_error": "These runs use's own PAW data, which differ from the ground state's."}, "notes": ["The gradients are for atoms at rest. Vzz is the tensor's principal value of largest size. A coupling is the size of eQVzz/h, for the isotope's tabulated quadrupole moment Q (Stone, IAEA, INDC(NDS)-0833, 2021). A site's number counts its element's sites in the structure's order.", "Spin–orbit coupling is left out, which can move the gradients at and beside Au. In our tests it moved some heavy elements' by next to nothing, and Bi's in Bi₂Se₃ by over half."], "caution": "Some of these results are doubtful; see the notes after them.", "structure": {"cell": {"a": 6.644, "b": 10.504, "c": 6.008}, "sites": [["La", "4c", 0, 0.2231, 0.25], ["Cu", "4c", 0, 0.9189, 0.25], ["Au", "4c", 0, 0.6824, 0.25], ["Au", "8e", 0.2847, 0, 0]], "relaxed_in": "r²SCAN", "starting_structure": "a calculated one from the Alexandria database"}, "values": {"sites": {"La": {"Vzz_1e21_V_per_m2": 3.52, "asymmetry": 0.37, "isotope": "139La", "quadrupole_coupling_size_MHz": 17.5, "highest_NQR_line_MHz": 3.71}, "Cu": {"Vzz_1e21_V_per_m2": 1.41, "asymmetry": 0.01, "isotope": "63Cu", "quadrupole_coupling_size_MHz": 7.5, "highest_NQR_line_MHz": 3.75}, "Au1": {"Vzz_1e21_V_per_m2": -23.0, "asymmetry": 0.32, "Vzz_axis": "along b (towards a neighbouring Cu)", "isotope": "197Au", "quadrupole_coupling_size_MHz": 304, "highest_NQR_line_MHz": 155}, "Au2": {"Vzz_1e21_V_per_m2": 15.0, "asymmetry": 0.19, "Vzz_axis": "at 68° to its shortest bond (to Cu)", "isotope": "197Au", "quadrupole_coupling_size_MHz": 199, "highest_NQR_line_MHz": 100}}}, "ground_state": {"method": "r²SCAN", "program": "dft", "energy_above_hull_meV_per_atom": 100, "magnetic_order": "none"}, "notes_on_the_results": {"notes": ["By Löwdin's projections in the DFT code, Au1's d orbitals hold 9.68 electrons, and dxy + dx²−y² − (dxz + dyz)/2 − dz² is −0.02, with z along the axis of Vzz; Au2's d orbitals hold 9.72 electrons, and dxy + dx²−y² − (dxz + dyz)/2 − dz² is 0.00, with z along the axis of Vzz. These counts move charge from anions to cations, so they compare only between sites with like neighbours, and to about 0.03 electron. A positive imbalance makes Vzz more positive, but uneven p orbitals, which aren't counted, often outweigh it.", "The gradient at Au1 and Au2 is less sure than the known error says. Those of linear gold(I) were 11 to 38% too small, and those of square-planar gold(III) up to 1.9 mm/s off, most of all where the measured one is near zero.", "At La and Cu, a coarser mesh of k-points may change the gradient by up to a quarter, or by 0.04 × 10²¹ V/m² where it is small."]}, "run_times": {"this_property": ["r²SCAN single point with electric field gradients (10 atoms, 1,944 k-points): 72 s on 16 vCPUs (Intel Xeon).", "r²SCAN single point with electric field gradients on a coarser k-mesh as a check (10 atoms, 900 k-points): 2.3 min on 4 vCPUs (Intel Xeon).", "r²SCAN single point (10 atoms, 448 k-points): 71 s on 4 vCPUs (Intel Xeon).", "Together these used 33 vCPU-minutes."]}}